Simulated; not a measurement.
{"formula": "Bi2O3", "space_group": "P31c", "property": "Seebeck coefficient against doping and temperature", "of": {"carriers": "electrons"}, "method": {"name": "Boltzmann equation at a constant relaxation time, on r²SCAN's bands with spin–orbit coupling", "program": "The DFT code and BoltzTraP2 26.3.1"}, "notes": ["BoltzTraP2 interpolated the bands from 72 k-points that symmetry leaves distinct, and misses further points near the edges by about 2 meV.", "Each mass is that of one parabolic band with as many electrons and the same conductivity or Seebeck coefficient.", "The values without an axis are for grains of all orientations side by side.", "While one sign of carrier conducts, the coefficient depends on how the relaxation time changes with energy, and not on its length. The second set of values has scattering in proportion to the density of states, which in doped crystals missed measurements by more, nearly always falling short, and sometimes had the wrong sign.", "Doping only moves the Fermi level in the static crystal's bands, which is crude at 10²¹ per cm³. Phonon drag and polarons are left out, and whether the crystal can be so doped or so heated isn't calculated.", "The remaining notes are on the crystal's structure and ground state.", "With spin–orbit coupling a gap in r²SCAN is usually too narrow, so it needn't be nearer the real one than the gap without."], "caution": "Some of these results are doubtful; see the notes after them.", "values": {"net_doping_per_cm3": [1e+18, 1e+19, 1e+20, 1e+21], "seebeck_coefficient_microvolt_per_K": {"300 K": [-367, -179, -52, -38], "600 K": [-458, -265, -106, -65], "900 K": [-526, -331, -163, -87]}, "seebeck_coefficient_with_scattering_by_density_of_states_microvolt_per_K": {"300 K": [-319, -137, -24, 48], "600 K": [-403, -210, -48, 58], "900 K": [-455, -259, -80, 50]}, "seebeck_coefficient_by_axis_microvolt_per_K": {"a": {"300 K": [-368, -181, -54, -32], "600 K": [-462, -268, -111, -60], "900 K": [-531, -336, -168, -84]}, "c": {"300 K": [-363, -176, -46, -60], "600 K": [-451, -256, -92, -83], "900 K": [-513, -318, -149, -97]}}, "conductivity_over_relaxation_time_1e18_per_ohm_m_s": {"300 K": [0.073, 0.72, 6.4, 29], "600 K": [0.068, 0.67, 5.9, 27], "900 K": [0.059, 0.58, 5.0, 24]}, "conductivity_over_relaxation_time_by_axis_1e18_per_ohm_m_s": {"a": {"300 K": [0.077, 0.76, 7.0, 35], "600 K": [0.073, 0.72, 6.5, 32], "900 K": [0.064, 0.63, 5.6, 28]}, "c": {"300 K": [0.065, 0.64, 5.3, 18], "600 K": [0.059, 0.58, 4.7, 18], "900 K": [0.048, 0.47, 3.8, 17]}}, "fermi_level_above_the_conduction_band_bottom_eV": {"300 K": [-0.05, 0.03, 0.19, 0.49], "600 K": [-0.15, -0.02, 0.17, 0.46], "900 K": [-0.28, -0.1, 0.13, 0.42]}, "conductivity_mass_in_electron_masses": {"300 K": [0.39, 0.39, 0.44, 0.96], "600 K": [0.41, 0.42, 0.48, 1.0], "900 K": [0.48, 0.49, 0.56, 1.2]}, "seebeck_mass_in_electron_masses": {"300 K": [0.37, 0.37, 0.38, 1.3], "600 K": [0.38, 0.38, 0.41, 1.1], "900 K": [0.43, 0.43, 0.5, 1.0]}, "highest_power_factor_over_relaxation_time_1e10_W_per_m_K2_s": {"300 K": 4.2, "600 K": 11, "900 K": 19}, "doping_at_that_power_factor_per_cm3": {"300 K": 1e+21, "600 K": 1e+21, "900 K": 9e+20}, "seebeck_coefficient_at_that_power_factor_microvolt_per_K": {"300 K": -38, "600 K": -65, "900 K": -89}, "with_a_coefficient_of_at_least_100_microvolt_per_K": {"highest_power_factor_over_relaxation_time_1e10_W_per_m_K2_s": {"300 K": 2.4, "600 K": 6.7, "900 K": 18}, "doping_at_that_power_factor_per_cm3": {"300 K": 2e+19, "600 K": 6e+19, "900 K": 6e+20}, "seebeck_coefficient_at_that_power_factor_microvolt_per_K": {"300 K": -134, "600 K": -133, "900 K": -100}}, "gap_of_these_bands_eV": 1.99}, "structure": {"cell": {"a": 7.803, "c": 6.087}, "sites": [["Bi", "2b", "1/3", "2/3", 0], ["Bi", "6c", 0.1435, 0.3413, 0.4979], ["O", "6c", 0.0807, 0.4922, 0.8005], ["O", "6c", 0.116, 0.867, 0.1173]], "relaxed_in": "r²SCAN", "starting_structure": "a calculated one from the Materials Project"}, "ground_state": {"method": "r²SCAN", "program": "dft", "energy_above_hull_meV_per_atom": 35, "magnetic_order": "none"}, "notes_on_the_results": {"notes": ["The bands have a gap of 1.99 eV, against a gap of 2.11 eV without spin–orbit coupling.", "Within 0.3 eV of their bottom, the conduction bands have minima at Γ (one valley).", "The highest power factor is sought among the dopings of 10¹⁷ to 10²¹ per cm³ that give the coefficient the carriers' own sign, and leave the Fermi level within 0.5 eV of the gap. At 300 and 600 K it is still rising at one of those limits. At 300, 600 and 900 K its coefficient is under 100 μV/K in size, so the carriers' own conduction of heat would leave a poor thermoelectric.", "The remaining notes are on the crystal's structure and ground state.", "The crystal lies 35 meV per atom above another structure of this formula, a measured one (COD 1526458) in space group P2_1/c.", "Without spin–orbit coupling, a wide gap in r²SCAN of an oxide of Bi is typically within about 10% of the measured edge of absorption."], "on_the_method": {"known_error": "In our only tests with gaps over 1 eV in r²SCAN, on three oxides and TiCoSb, whose gaps reach 2.2 eV, it fell short of all 14 measured coefficients, typically by a third."}}, "run_times": {"this_property": ["r²SCAN+SOC single point with band energies, 3 runs (20 atoms, 36 k-points): from 36 s (bands at 15 k-points) to 81 s (bands at 65 k-points) on 16 vCPUs, summing to 2.8 min.", "BoltzTraP2, band interpolation and Boltzmann transport (20 atoms, 28 bands, 72 irreducible k-points): 6 s on 4 vCPUs (AMD EPYC).", "BoltzTraP2, band interpolation and search for valleys (20 atoms, 28 bands, 72 irreducible k-points): 2 s on 4 vCPUs (AMD EPYC).", "Together these used 45 vCPU-minutes."]}}